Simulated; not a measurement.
{"formula": "NaMn2H2Si3BO11", "space_group": "P-1", "property": "refractive index and optical absorption", "method": {"name": "r²SCAN+U by independent particles, moved to HSE06's gap, without excitons, local fields, phonons or spin–orbit coupling", "program": "dft", "known_error": "We have no test on magnets, and in our tests on 54 other crystals with direct gaps over 1.2 eV, it missed the refractive index measured below the gap by 3% on average."}, "notes": ["In a magnet one shift for all transitions is crude, and those within an ion's own shell, which colour many such crystals, are missing.", "The onsets share the error of HSE06's gap. We have no test on such salts of divalent manganese, and in our tests on ten ionic halides without moments, to which it gave 4 to 6 eV, HSE06 was 1.1 to 2.6 eV narrower than the measured band gap.", "The remaining notes are on the crystal's structure and ground state.", "In our tests on oxides of divalent Mn or Ni, the gap in r²SCAN with a U was mostly too narrow, by up to 1.8 eV.", "r²SCAN+U can choose the wrong magnetic order, or give one to a crystal that really has none."], "caution": "The crystal's structure or ground state is in some doubt; see the notes after the results.", "values": {"refractive_index_at_long_wavelengths": 1.63, "electronic_permittivity": 2.65, "refractive_index_at_589_nm": 1.64, "refractive_index_at_589_nm_by_polarisation": {"at 37° from b": 1.63, "at 41° from c": 1.64, "at 31° from a": 1.65}, "birefringence_at_long_wavelengths": 0.016, "birefringence_at_589_nm": 0.016, "abbe_number": 67, "onset_of_direct_absorption_at_1_per_μm_eV": 5.72, "onset_above_band_gap_eV": 1.18, "onset_of_direct_absorption_at_10_per_μm_eV": 7.61, "direct_absorption_at_589_nm_per_μm": 0, "efficiency_of_an_ideal_solar_cell_0.5_μm_thick_by_direct_absorption_percent": 0.0}, "structure": {"cell": {"a": 6.846, "b": 7.55, "c": 8.886, "alpha": 100.02, "beta": 103.27, "gamma": 102.75}, "sites": [["Na", "2i", 0.1186, 0.3503, 0.1853], ["Mn", "2i", 0.1314, 0.8766, 0.6113], ["Mn", "2i", 0.3764, 0.1305, 0.4036], ["H", "2i", 0.2938, 0.8643, 0.925], ["H", "2i", 0.4756, 0.212, 0.19], ["Si", "2i", 0.01, 0.7368, 0.2247], ["Si", "2i", 0.2701, 0.4733, 0.6165], ["Si", "2i", 0.455, 0.7414, 0.2134], ["B", "2i", 0.2887, 0.1311, 0.9712], ["O", "2i", 0.0793, 0.9199, 0.369], ["O", "2i", 0.0958, 0.4477, 0.7184], ["O", "2i", 0.1399, 0.2365, 0.9321], ["O", "2i", 0.1847, 0.3155, 0.4505], ["O", "2i", 0.2018, 0.9329, 0.8756], ["O", "2i", 0.2013, 0.6769, 0.1686], ["O", "2i", 0.3326, 0.1358, 0.1432], ["O", "2i", 0.3266, 0.6868, 0.6021], ["O", "2i", 0.4433, 0.0782, 0.6384], ["O", "2i", 0.4783, 0.4371, 0.7302], ["O", "2i", 0.4896, 0.2178, 0.9462]], "relaxed_in": "r²SCAN+U (U = 1.7 eV on Mn)", "starting_structure": "a calculated one from the Materials Project"}, "ground_state": {"method": "r²SCAN+U", "program": "dft", "energy_above_hull_meV_per_atom": 0, "magnetic_order": "ferromagnetic", "kind_of_order_is_decided_in_this_method": false}, "notes_on_the_results": {"notes": ["Every transition is moved up by 1.05 eV, which makes the least direct gap 4.54 eV, as in HSE06. That is also its band gap.", "The transition across r²SCAN+U's least direct gap, at Γ, is forbidden or nearly so: its Kane energy 2|p|²/m is under 0.01 eV. The first transition at that point whose mean Kane energy is 1 eV or more lies 2.68 eV higher.", "Direct absorption that is under 1 per μm, but can still matter in a thick piece, begins at the least direct gap of 4.54 eV.", "Some polarisation reaches 1 per μm at 5.44 eV, and at 6.49 eV all of them do, a spread of 1.05 eV. The first polarisation lies at 25° from a and the last nearly perpendicular to the ab plane, 88° apart.", "The remaining notes are on the crystal's structure and ground state.", "The magnetic order is undecided, since the lowest states are too close to rank with confidence.", "The gap depends on the order: in r²SCAN+U and on the same k-points, another state, with opposed spins and no net moment, has a gap that is 0.23 eV wider."]}, "run_times": {"this_property": ["HSE06 single point with band energies (40 atoms, 18 k-points, bands at 6 k-points, spin-polarised): 96 s on 16 vCPUs (AMD EPYC).", "r²SCAN+U single point with independent-particle optics, 2 runs (40 atoms, 112 k-points, spin-polarised): 3.0 min (1 k-point for the optics, 78 empty bands) and 36 min (121 empty bands) on 16 vCPUs (AMD EPYC).", "Together these used 11 vCPU-hours."]}}